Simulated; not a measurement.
{"formula": "Hf2ZrSb", "space_group": "Cmcm", "property": "Bader charges", "method": {"name": "r²SCAN, with Bader's analysis of the density", "program": "our DFT code", "known_error": "In our tests on over 100 crystals, our DFT code's and VASP's mean charges of an element differed by 0.01 e in the median, and by about 0.3 e at most, in perchlorates, where our DFT code's match a calculation with all the electrons."}, "notes": ["A Bader charge is not an oxidation state: in a salt it's usually smaller, and in an alloy it also counts how the atoms share the space.", "Our own script averages the atoms' charges, and gives any maximum of the density on a bond between two like atoms of a non-metal or metalloid to those atoms.", "Electrons between the atoms, as in an electride, count as an atom's unless the density has a maximum there.", "The values leave out spin–orbit coupling."], "values": {"mean_charges_e": {"Hf": 0.42, "Zr": 0.99, "Sb": -1.82}, "mean_basin_volumes_Å3": {"Hf": 21.3, "Zr": 18.6, "Sb": 28.7}}, "structure": {"cell": {"a": 3.664, "b": 10.839, "c": 9.07}, "sites": [["Hf", "8f", 0, 0.1328, 0.0325], ["Zr", "4c", 0, 0.4446, 0.25], ["Sb", "4c", 0, 0.7286, 0.25]], "relaxed_in": "r²SCAN", "starting_structure": "a calculated one from the Alexandria database"}, "ground_state": {"method": "r²SCAN", "program": "our DFT code", "energy_above_hull_meV_per_atom": 37, "magnetic_order": "none"}, "notes_on_the_results": {"notes": ["The remaining notes are on the crystal's structure and ground state.", "Another structure of this formula, one from Alexandria in space group P2_1/m, lies 30 meV per atom below the crystal."]}, "run_times": {"this_property": ["Our DFT code, r²SCAN single point with Bader charges (8 atoms, 600 k-points): 37 s on 4 vCPUs (AMD EPYC)."]}}